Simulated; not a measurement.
{"formula": "La2MgAu4Al3", "space_group": "P-4m2", "property": "optical response and colour of a metal", "method": {"name": "r²SCAN", "program": "dft", "known_error": "In our tests on 21 metals, its reflectance near 633 nm missed the measured one by 4 percentage points in the median, but by 19 to 28 in copper, TiN and AuAl₂, and in an earlier test by 38 in VN."}, "notes": ["The spectrum is that of independent particles, without local fields or spin–orbit coupling. The free electrons' damping isn't calculated, but taken as 0.1 eV. The transitions between bands are smeared by 0.1 eV, and their lifetimes, which would smooth peaks and dips, are left out.", "A reflectance is a flat surface's at normal incidence, and the colour is that of its mirror reflection in daylight. They and ε are means over polarisations. The film is free-standing and has that mean ε, and the sunlight is AM1.5G. The sphere is far smaller than the wavelength, and a value for a range is a mean over photon energy.", "r²SCAN puts the filled d bands of Au too high, so any transitions from them begin too low, in a true metal by some tenths of an eV. r²SCAN misplaces the f levels of La, so the transitions from or to them are unreliable.", "The lowest plasmon is taken as the first energy at which ε₁ rises through zero with an ε₂ under 2, or under 5 if that zero is sharp. The strongest peak of energy loss can lie far higher. Over 8 eV ε₁ often grazes zero, so the plasmon can be many eV wide, and another zero could have counted. Its energy hasn't been tested against measurement."], "structure": {"cell": {"a": 4.51, "c": 10.494}, "sites": [["La", "2g", 0, 0.5, 0.2574], ["Mg", "1a", 0, 0, 0], ["Au", "1c", 0.5, 0.5, 0.5], ["Au", "1d", 0, 0, 0.5], ["Au", "2g", 0, 0.5, 0.8652], ["Al", "1b", 0.5, 0.5, 0], ["Al", "2g", 0, 0.5, 0.6255]], "relaxed_in": "r²SCAN", "starting_structure": "a calculated one from the Alexandria database"}, "values": {"unscreened_plasma_energy_of_free_electrons_eV": 4.06, "least_unscreened_plasma_energy_over_polarisations_eV": 2.68, "polarisation_of_plasmon_and_onset": "across c", "lowest_plasmon_eV": 11.47, "interband_onset_eV": null, "reflectance_percent": {"450 nm": 48, "550 nm": 56, "633 nm": 57, "650 nm": 58}, "permittivity_at_633_nm": {"ε1": -5.3, "ε2": 14}, "interband_ε2": {"0.5 eV": 94, "0.75 eV": 41, "1 eV": 30, "1.25 eV": 25, "1.5 eV": 19, "2 eV": 14, "3 eV": 7.4, "5 eV": 8.5}, "plasmonic_quality_−ε1/ε2_at_633_nm": 0.38, "colour_CIELAB": {"L*": 80, "a*": -2, "b*": 7, "C*": 8}, "sunlight_absorbed_by_an_opaque_piece_percent": 37, "daylight_through_a_10_nm_film_percent": 33, "width_of_hyperbolic_range_eV": 0.0, "absorption_of_a_small_sphere_in_water_um2_per_um3": {"400 to 700 nm": 26, "700 to 1350 nm": 5.5}, "mean_interband_ε2_from_800_to_2500_nm": 36}, "ground_state": {"method": "r²SCAN", "program": "dft", "energy_above_hull_meV_per_atom": 16, "magnetic_order": "none"}, "notes_on_the_results": {"notes": ["The free electrons' plasma energy is 4.06 eV (4.6 across c and 2.7 along c). The plasmon is given for light polarised across c, where the crystal conducts best. That polarisation's ε₁ first rises through zero at 3.35 eV, but with an ε₂ of 6.5 that is too damped to count as a plasmon. The lowest zero that is sharp, or has little loss, is the plasmon at 11.47 eV.", "Up to 8 eV, the mean ε₂ of the transitions between bands has a local peak of 9.8 at 4.2 eV. For light polarised across c, the ε₂ of the transitions between bands is already over 1 at 0.3 eV, the lowest energy that is looked at, so no onset is given. A clear window, in which it stays under 1 just above the plasmon, is looked for only where the plasmon lies under 5 eV.", "At 633 nm, depending on the polarisation, it reflects 56% across c and 59% along c, a contrast of 3 points.", "Between 0.5 and 5 eV, a small sphere of it in water absorbs with its most prominent peak at 3.28 eV, where its cross-section for each volume is 42 μm² per μm³ and ε is −0.56 + 6.7i for the polarisation that absorbs most. By 5 eV that cross-section has risen further, to 59. The sphere's plasmon needs ε₁ near −3.5 and a small ε₂.", "From 4.57 eV to 5.02 eV, ε₁ is negative for one polarisation and positive for another, and that is the widest of several such stretches. But to count as hyperbolic it has to be larger in size than ε₂ in both, and no such range is 0.05 eV wide. Within that stretch it comes nearest at 4.92 eV, where ε is −1.5 + 7.9i across c and 1.8 + 9.1i along c."]}, "run_times": {"this_property": ["r²SCAN single point with independent-particle optics (10 atoms, 294 k-points, 147-point k-mesh for the optics, 147 bands, k·p interpolation between the k-points): 95 s on 4 vCPUs (AMD EPYC)."]}}